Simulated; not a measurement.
{"formula": "PdCu2Au", "space_group": "P4/mmm", "property": "Mössbauer parameters", "of": {"nucleus": "197Au"}, "method": {"name": "r²SCAN", "program": "dft", "known_error": "Those of linear gold(I) were 11 to 38% too small, and those of square-planar gold(III) up to 1.9 mm/s off, most of all where the measured one is near zero."}, "notes": ["Spin–orbit coupling is left out, which can move the gradients at and beside Au. In our tests it moved some heavy elements' by next to nothing, and Bi's in Bi₂Se₃ by over half."], "values": {"sites": {"Au": {"isomer_shift_mm_per_s": null, "quadrupole_splitting_mm_per_s": 1.35, "Vzz_1e21_V_per_m2": 12.8, "asymmetry": 0, "Vzz_axis": "along c"}}}, "structure": {"cell": {"a": 3.975, "c": 3.505}, "sites": [["Pd", "1a", 0, 0, 0], ["Cu", "2e", 0, 0.5, 0.5], ["Au", "1c", 0.5, 0.5, 0]], "relaxed_in": "r²SCAN", "starting_structure": "a calculated one from the Open Quantum Materials Database"}, "ground_state": {"method": "r²SCAN", "program": "dft", "energy_above_hull_meV_per_atom": 0, "magnetic_order": "none"}, "notes_on_the_results": {"notes": ["The parameters are for atoms at rest. Velocities are for the γ ray of 77.3 keV. The splitting has the sign of eQVzz, for the ground level's tabulated quadrupole moment Q of +547 mb (Stone, IAEA, INDC(NDS)-0833, 2021).", "At Au the isomer shift comes out as +2.05 mm/s.", "By Löwdin's projections in the DFT code, Au's d orbitals hold 9.74 electrons, and dxy + dx²−y² − (dxz + dyz)/2 − dz² is 0.00, with z along the axis of Vzz. These counts move charge from anions to cations, so they compare only between sites with like neighbours, and to about 0.03 electron. A positive imbalance makes Vzz more positive, but uneven p orbitals, which aren't counted, often outweigh it.", "The isomer shift is against a source in Pt, from the density at the nucleus by a straight line that is fitted to the measured shifts of 12 sites. It misses those by nearly a fifth of their range, so the shift isn't given as a value."]}, "run_times": {"this_property": ["r²SCAN single point with electric field gradients (4 atoms, 17,248 k-points): 42 s on 4 vCPUs (Intel Xeon).", "r²SCAN single point with electric field gradients on a coarser k-mesh as a check (4 atoms, 7,168 k-points): 60 s on 4 vCPUs (Intel Xeon).", "r²SCAN single point (4 atoms, 3,744 k-points): 26 s on 4 vCPUs (AMD EPYC).", "Together these used 8.5 vCPU-minutes."]}}